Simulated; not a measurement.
{"formula": "Rb2LiGdCl6", "space_group": "Fm-3m", "property": "electric field gradients and quadrupole couplings", "method": {"name": "r²SCAN+rVV10", "program": "dft", "known_error": "In our tests on 74 crystals, none a known magnet or with a U, 83 quadrupole couplings lay typically 10% from the measured ones, but small ones can be far off, and in four salts with nearly degenerate d orbitals Fe's Mössbauer splittings were mostly 1.6 to 3 times too large."}, "notes": ["The gradients are for atoms at rest. Vzz is the tensor's principal value of largest size. A coupling is the size of eQVzz/h, for the isotope's tabulated quadrupole moment Q (Stone, IAEA, INDC(NDS)-0833, 2021).", "Spin–orbit coupling is left out, which can move the gradients at and beside Gd. In our tests it moved some heavy elements' by next to nothing, and Bi's in Bi₂Se₃ by over half.", "The gradients are those of the magnetic state, whose order, uneven filling of the orbitals or slight distortion can give a site a gradient or an asymmetry that the structure's symmetry forbids. Where it makes a site's atoms differ, the largest is given. An NQR line leaves out the hyperfine field of that order, which would split it.", "The remaining notes are on the crystal's structure and ground state.", "The gap of a halide in r²SCAN+rVV10 is typically 25 to 35% too narrow, by our tests.", "r²SCAN+rVV10 can choose the wrong magnetic order, or give one to a crystal that really has none."], "caution": "The crystal's structure or ground state is in some doubt; see the notes after the results.", "structure": {"cell": {"a": 10.303}, "sites": [["Rb", "8c", 0.25, 0.25, 0.25], ["Li", "4a", 0, 0, 0], ["Gd", "4b", 0.5, 0.5, 0.5], ["Cl", "24e", 0.244, 0, 0]], "relaxed_in": "r²SCAN+rVV10", "starting_structure": "a calculated one from the Materials Project"}, "values": {"sites": {"Rb": {"Vzz_1e21_V_per_m2": 0.0}, "Li": {"Vzz_1e21_V_per_m2": 0.0}, "Gd": {"Vzz_1e21_V_per_m2": 0.0}, "Cl": {"Vzz_1e21_V_per_m2": 3.07, "asymmetry": 0.0, "Vzz_axis": "along ⟨100⟩ (along its bonds to Gd and Li)", "isotope": "35Cl", "quadrupole_coupling_size_MHz": 6.06, "highest_NQR_line_MHz": 3.03}}}, "ground_state": {"method": "r²SCAN+rVV10", "program": "dft", "energy_above_hull_meV_per_atom": 16, "magnetic_order": "ferromagnetic", "kind_of_order_is_decided_in_this_method": false}, "notes_on_the_results": {"notes": ["Among the atoms of Cl, Vzz lies along 3 different directions.", "By Löwdin's projections, Cl's p orbital along the axis of Vzz holds 1.81 electrons, and the two across it 1.90 each on average. These counts move charge from anions to cations, so they compare only between sites with like neighbours, and to about 0.03 electron. In our tests an imbalance of under 0.2 electron followed the gradient poorly.", "The remaining notes are on the crystal's structure and ground state.", "The magnetic order is undecided, since the lowest states are too close to rank with confidence. The spins lie 7.3 Å or more apart and hardly couple, so they would be paramagnetic at all but the lowest temperatures."]}, "run_times": {"this_property": ["r²SCAN+rVV10 single point with electric field gradients (10 atoms, 6×6×6 k-mesh, spin-polarised): 24 s on 4 vCPUs (AMD EPYC).", "r²SCAN+rVV10 single point (10 atoms, 6×6×6 k-mesh, spin-polarised): 38 s on 4 vCPUs (AMD EPYC).", "Together these used 4.1 vCPU-minutes."]}}